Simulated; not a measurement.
{"formula": "Ba2TbNbO6", "space_group": "I4/m", "property": "the electronic and static permittivities, Born charges and optical vibrations at Γ", "method": {"name": "the dielectric response, starting from the crystal as relaxed in BLYP", "program": "our DFT code", "run_in": "BLYP", "as_run": ["Our DFT code calculated the response to a field and the vibrations at Γ by perturbation theory in BLYP, for the relaxed crystal."], "by_quantity": ["birefringence: BLYP, of the electrons alone, at long wavelengths; in size", "refractive index: BLYP, of the electrons alone, at long wavelengths"], "in_general": "Perturbation theory gives the electronic permittivity and, except in most magnets, the Born charges. Where it can't take the ground state's functional, another stands in. Harmonic vibrations give the ions' part. Against measurements, r²SCAN's electronic permittivity was typically 5% off (HSE06's 2%), at worst 31% high or 66% low, and the top frequency 3%. Across 120 crystals, r²SCAN's static permittivity was typically 4% off below 20, and 21% above. Our DFT code gives the electrons' response and force constants. A repeat uses VASP. Our own scripts take slopes where runs give only forces or Berry phases, impose symmetry and sum rules, find the modes, and apply Gonze and Lee's formulas.", "caveats": ["Our PAW files hold the 4f electrons of Tb in the core, as those of a trivalent ion, so its 4f moments and levels are left out unless a method treats that shell by name."]}, "notes": ["Our DFT code calculated the response to a field and the vibrations at Γ by perturbation theory in BLYP, for the relaxed crystal."], "caution": "Some of these results are doubtful; see the notes after them.", "structure": {"cell": {"a": 6.077, "c": 8.661}, "sites": [["Ba", "4d", 0, 0.5, 0.25], ["Tb", "2a", 0, 0, 0], ["Nb", "2b", 0, 0, 0.5], ["O", "4e", 0, 0, 0.2654], ["O", "8h", 0.2323, 0.2996, 0]], "relaxed_in": "BLYP", "starting_structure": "a measured one from the Crystallography Open Database"}, "values": {"electronic_permittivity": 4.7, "static_permittivity": 59.7, "refractive_index": 2.169, "birefringence": 0.016, "lowest_optical_vibration_at_Γ_in_cm⁻¹": -25, "highest_vibration_at_Γ_without_the_longitudinal_shift_in_cm⁻¹": 738, "highest_vibration_at_Γ_with_the_longitudinal_shift_in_cm⁻¹": 738}, "notes_on_the_results": {"notes": ["Electronic permittivity ε∞, with the ions held: 4.68 in the plane of a and b and 4.75 along c, with a mean of 4.70. Well below the gap and above the vibrations, the mean gives a refractive index of 2.169, and the birefringence is 0.016, with the higher index for a field along c.", "Born charges in e, as means over directions: Ba +2.71, Tb +4.93, Nb +6.83, O1 −2.86 (principal values −4.76, −1.91 and −1.91), O2 −2.87 (principal values −4.71, −1.98 and −1.91).", "Static permittivity, with the ions free and the cell held: 63.7 in the plane of a and b and 51.7 along c, with a mean of 59.7. Of the 55.0 that the ions add to the mean, 23.0 comes from the vibration at 86 cm⁻¹ (kinetic energy 49% Ba and 38% O), 12.0 from that at 147 cm⁻¹ (57% Tb and 35% O) and 7.05 from that at 154 cm⁻¹ (55% Tb and 42% O). No mean frequency of the polar vibrations is given, since the lowest vibration came out imaginary.", "Optical vibrations at Γ, without the longitudinal shift, run from 25i to 738 cm⁻¹, and number 27. The lowest one's kinetic energy is 96% O, and the highest one's 100% O. With the field that a long polar wave brings, the polar vibrations reach 642 cm⁻¹ at most, so the highest frequency is still the 738 of one that isn't polar.", "The lowest frequency is too near zero to tell whether the crystal would distort, since for such a vibration a real one under 31 cm⁻¹ can't be told from an imaginary one.", "By site, the lowest vibration's kinetic energy is 51% O1 and 44% O2."], "on_the_method": {"caveats": ["No mean frequency of the polar vibrations is given, since the lowest vibration came out imaginary.", "The lowest frequency is too near zero to tell whether the crystal would distort, since for such a vibration a real one under 31 cm⁻¹ can't be told from an imaginary one."]}}, "run_times": {"this_calculation": ["Our DFT code, BLYP DFPT Γ-point phonons, permittivity and Born charges with their ground state (10 atoms, 4×4×4 k-mesh, 4×4×4 k-mesh for the field's response in a reduced basis, 288-point k-mesh for the sum of the electric susceptibility): 47 s on 16 vCPUs (Intel Xeon)."]}}